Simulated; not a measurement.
{"material": "amorphous SiO₂/largely crystalline HfO₂ with an oxide layer of 75% Sc and 25% Ba", "family": "dipole layers between amorphous silica and largely crystalline hafnia", "design": {"dopant": "Ba", "codopant": "Sc", "share": 75}, "added_cations_1e14_per_cm2": {"Ba": 1.81, "Sc": 5.44}, "method": "Learned potentials made this structure. NEP89 quenched the two films, and PET-MAD relaxed them, and then, with every mass set to 25 u, melted the middle of the stack at 5000 K, held it at 3200 K for 4.5 ps, cooled it to 1400 K in 9 ps and then to 100 K, and relaxed it. r²SCAN at 500 eV (PAW, Γ point, dipole correction) then relaxed it for up to 12 steps, towards 0.12 eV/Å. Atoms tagged 0 stayed where the potentials put them, and those tagged 2 moved as one body. The undoped stacks' and crystalline oxides' values were calculated beforehand in the DFT code, with the same PAW files. A threshold shift is the vacuum step of a blank, which is the same stack with a layer of HfO₂, less this stack's.", "check_against_measurements": "This method missed its check: for six elements, differences between mean shifts were 0.32 V off, where 0.25 was allowed and predicting no change gives 0.44. That supports a large change's direction, and not its size. The other quantities are unchecked. No measured shift was compared for Ba. Measured with Sc alone, in other stacks: −0.05 V for a whole film of its oxide, with fixed charge taken out (Adachi et al., ECS Transactions 11(4), 157, 2007).", "limits": "There is no silicon channel, gate metal or fixed charge, and the layer was put at the interface by hand. The potentials have no explicit long-range electrostatics. PET-MAD's energies favour large dipoles more than r²SCAN's do, so it probably exaggerates differences between layers. The slab's free faces can set its gap. The melt's height is fixed by an assumed volume for each oxide, which the added thickness mostly repeats.", "note": "This is one small glass. Its step scatters from glass to glass by 0.6 to 1.2 V, depending on the layer, so only the mean of many is a prediction. A state's shares are as the DFT code divides it among the atoms, and another division would give other shares.", "zero_of_the_shifts": "The blank only adds HfO₂ to HfO₂, which should shift nothing, yet its vacuum step lies 0.26 ± 0.05 V from that of the stack with no layer, for an unknown cause. So the zero of these shifts is unsure by about that much, and those from the blank were mostly more negative than the measured ones.", "threshold_shift_of_all_cells_V": {"mean": -0.555, "standard_error": 0.081, "cells": 128, "mean_from_the_stack_with_no_layer": -0.291}, "r2SCAN": {"vacuum_step_hafnia_less_silica_eV": 0.333, "slab_gap_eV": 3.244, "highest_filled_state_shares": {"Si": 0.0, "O": 0.95, "Hf": 0.05, "Sc": 0.0, "Ba": 0.0}, "lowest_empty_state_shares": {"Si": 0.41, "O": 0.56, "Hf": 0.0, "Sc": 0.03, "Ba": 0.0}, "threshold_shift_V": -2.425, "largest_force_left_eV_per_angstrom": 0.469, "dopants": {"Ba": {"effective_coordination_number": 4.97, "oxygen_bond_angstrom": 2.715, "share_of_its_oxygens_on_Si": 0.55, "share_of_its_oxygens_on_Hf": 0.45}, "Sc": {"effective_coordination_number": 5.08, "oxygen_bond_angstrom": 2.074, "share_of_its_oxygens_on_Si": 0.37, "share_of_its_oxygens_on_Hf": 0.67}}, "Si_O_Si_bridges": 41, "oxygens_on_one_Si": 13, "O_O_bonds": 0}, "structure_from_the_learned_potentials": {"cell_angstrom": [10.5, 10.5, 29.0], "elements": "Si O Si Si Si O O O O Si O O Si O O O O O Si O O Si O O Si Si O Si O Si O O O O Si O O Si O Si O O O Si Si O Si Si Si O Si O O O Si O O O O O O O O Si O O O O O Si O O O Hf Hf Hf Hf Hf Hf O Hf O Hf O O O O O Hf Hf O O O O Hf O O O Hf O O O O O Hf O O O O Hf Hf Hf Hf O O O O O O O O Hf O Hf O O O Hf O O O O Hf O O O O Hf O Hf O O Hf O Sc O Ba O Sc Ba O Sc Sc O O Sc O O O O Sc O O", "tags": "1111011000111011111000110010011000100100011110010011110001100100001101111212212111112121222112222111121212112122121122111121122111221122222212221111111111111111111", "positions_angstrom": [[9.19, 7.515, 13.28], [10.324, 1.093, 17.808], [6.392, 6.499, 13.546], [2.66, 7.94, 9.314], [8.864, 7.868, 6.325], [0.073, 2.219, 11.707], [1.934, 7.96, 10.757], [5.533, 2.681, 6.662], [7.373, 4.471, 6.022], [2.384, 2.802, 8.878], [0.252, 10.088, 11.185], [9.187, 3.972, 10.323], [4.836, 5.93, 11.35], [10.433, 10.126, 8.553], [3.35, 9.402, 9.227], [8.95, 1.164, 9.867], [5.75, 5.312, 12.562], [3.248, 1.646, 9.662], [7.842, 7.586, 9.354], [9.747, 3.645, 5.373], [7.304, 3.575, 8.466], [9.928, 2.061, 5.754], [5.231, 7.635, 13.672], [2.026, 6.388, 13.616], [4.35, 5.27, 8.782], [6.373, 3.944, 7.173], [3.26, 5.676, 11.434], [0.784, 9.171, 7.541], [3.167, 4.187, 8.663], [2.188, 5.185, 12.576], [0.795, 4.817, 11.739], [6.188, 0.344, 5.644], [8.029, 0.079, 7.489], [1.421, 7.861, 8.226], [0.2, 3.607, 10.897], [2.064, 2.247, 7.414], [4.922, 0.519, 7.996], [5.355, 0.706, 14.0], [10.311, 8.581, 6.404], [8.949, 4.845, 6.155], [3.718, 6.763, 8.862], [2.784, 3.833, 13.163], [10.198, 7.67, 12.014], [8.507, 4.604, 9.012], [4.171, 0.282, 9.415], [1.906, 10.106, 6.858], [2.13, 1.106, 6.281], [9.801, 0.858, 11.275], [5.07, 1.144, 6.496], [5.334, 5.141, 7.514], [0.935, 8.712, 11.808], [7.698, 7.089, 12.765], [5.214, 0.161, 10.627], [7.868, 6.002, 9.585], [7.746, 10.481, 5.883], [3.649, 1.097, 5.698], [9.071, 6.394, 5.65], [5.267, 4.938, 10.087], [6.642, 10.282, 13.381], [9.815, 1.931, 7.382], [0.899, 1.515, 5.283], [4.186, 10.361, 13.234], [9.45, 4.824, 7.712], [9.256, 0.728, 8.321], [8.181, 7.773, 7.81], [7.981, 8.925, 5.443], [5.473, 2.225, 13.453], [8.657, 0.797, 12.42], [8.751, 1.072, 5.166], [8.24, 10.453, 13.759], [7.56, 8.718, 10.334], [1.017, 3.209, 9.576], [5.247, 0.804, 20.151], [7.034, 9.11, 23.405], [7.13, 10.494, 19.635], [8.784, 6.526, 22.306], [5.281, 1.274, 22.303], [3.371, 4.793, 19.712], [5.281, 6.524, 22.307], [5.172, 7.448, 11.0], [7.279, 4.704, 19.748], [9.043, 3.898, 19.638], [9.539, 10.18, 16.584], [1.551, 4.01, 19.474], [1.78, 10.405, 23.774], [0.06, 7.098, 18.425], [0.036, 5.117, 21.827], [1.788, 1.235, 20.166], [0.033, 9.113, 23.406], [1.781, 6.524, 22.31], [0.029, 10.367, 21.822], [9.048, 9.6, 18.736], [6.506, 0.374, 17.805], [3.53, 10.362, 21.82], [0.033, 3.861, 23.408], [7.033, 2.387, 22.016], [1.78, 2.711, 23.831], [6.894, 5.81, 14.902], [10.477, 5.196, 19.454], [3.923, 8.752, 18.788], [1.509, 9.415, 19.173], [8.784, 7.962, 23.833], [9.087, 8.139, 16.606], [5.281, 10.403, 23.776], [5.703, 5.542, 16.403], [0.033, 7.643, 22.016], [9.749, 6.536, 14.398], [8.725, 6.406, 20.166], [8.78, 10.403, 23.78], [3.357, 0.053, 19.618], [8.783, 1.275, 22.305], [3.533, 9.11, 23.404], [2.093, 7.6, 18.477], [1.782, 7.964, 23.834], [3.927, 3.276, 18.612], [6.777, 8.541, 19.366], [7.034, 10.36, 21.82], [3.531, 7.637, 22.018], [5.296, 5.881, 20.238], [4.054, 5.392, 15.271], [3.765, 0.73, 17.794], [5.363, 2.159, 17.735], [0.032, 2.395, 22.013], [2.375, 10.451, 14.56], [6.552, 3.068, 18.992], [7.033, 7.637, 22.017], [8.779, 5.153, 23.777], [10.408, 6.585, 16.292], [8.733, 1.098, 20.254], [6.959, 5.934, 18.097], [5.282, 2.711, 23.83], [3.528, 5.11, 21.824], [0.008, 0.311, 19.614], [5.498, 3.493, 16.253], [7.03, 5.111, 21.822], [3.531, 2.388, 22.016], [5.28, 5.152, 23.78], [3.531, 3.859, 23.407], [8.784, 2.712, 23.833], [1.779, 1.276, 22.302], [1.787, 7.195, 16.445], [5.282, 7.962, 23.83], [7.032, 3.859, 23.405], [1.782, 5.154, 23.786], [4.89, 9.641, 16.857], [1.708, 9.215, 13.106], [6.456, 2.492, 11.157], [5.351, 7.594, 16.735], [3.286, 7.187, 14.904], [1.574, 2.771, 17.185], [3.625, 6.115, 18.217], [5.428, 9.092, 12.022], [8.489, 7.683, 18.588], [5.393, 0.616, 15.578], [0.696, 10.274, 15.601], [4.088, 3.364, 14.524], [8.441, 0.63, 15.185], [1.881, 6.46, 20.155], [3.375, 9.162, 15.618], [9.0, 9.048, 13.819], [5.333, 7.276, 18.804], [2.896, 1.836, 15.03], [10.392, 4.88, 17.275]]}, "structure_after_r2SCAN": {"cell_angstrom": [10.5, 10.5, 29.0], "elements": "Si O Si Si Si O O O O Si O O Si O O O O O Si O O Si O O Si Si O Si O Si O O O O Si O O Si O Si O O O Si Si O Si Si Si O Si O O O Si O O O O O O O O Si O O O O O Si O O O Hf Hf Hf Hf Hf Hf O Hf O Hf O O O O O Hf Hf O O O O Hf O O O Hf O O O O O Hf O O O O Hf Hf Hf Hf O O O O O O O O Hf O Hf O O O Hf O O O O Hf O O O O Hf O Hf O O Hf O Sc O Ba O Sc Ba O Sc Sc O O Sc O O O O Sc O O", "tags": "1111011000111011111000110010011000100100011110010011110001100100001101111212212111112121222112222111121212112122121122111121122111221122222212221111111111111111111", "positions_angstrom": [[9.302, 7.034, 13.239], [10.072, 0.38, 17.991], [6.627, 6.088, 13.498], [2.665, 7.929, 9.321], [8.864, 7.868, 6.325], [-0.01, 1.982, 11.67], [1.945, 7.849, 10.755], [5.533, 2.681, 6.662], [7.373, 4.471, 6.022], [2.384, 2.802, 8.878], [0.084, 9.804, 11.049], [9.196, 3.851, 10.306], [4.626, 5.658, 11.475], [10.433, 10.126, 8.553], [3.325, 9.403, 9.225], [8.86, 1.025, 9.884], [5.666, 5.064, 12.589], [3.259, 1.644, 9.647], [7.716, 7.481, 9.311], [9.747, 3.645, 5.373], [7.304, 3.575, 8.466], [9.928, 2.061, 5.754], [5.893, 7.5, 13.609], [2.192, 6.13, 13.701], [4.35, 5.27, 8.782], [6.373, 3.944, 7.173], [3.169, 4.979, 11.536], [0.784, 9.171, 7.541], [3.167, 4.187, 8.663], [2.091, 4.813, 12.787], [0.663, 4.557, 11.961], [6.188, 0.344, 5.644], [8.029, 0.079, 7.489], [1.421, 7.861, 8.226], [0.156, 3.426, 10.963], [2.064, 2.247, 7.414], [4.922, 0.519, 7.996], [5.225, 0.295, 14.156], [10.311, 8.581, 6.404], [8.949, 4.845, 6.155], [3.718, 6.763, 8.862], [2.447, 3.436, 13.508], [10.273, 7.344, 11.979], [8.533, 4.527, 9.021], [4.179, 0.27, 9.438], [1.906, 10.106, 6.858], [2.13, 1.106, 6.281], [9.712, 0.618, 11.281], [5.07, 1.144, 6.496], [5.334, 5.141, 7.514], [0.856, 8.526, 11.756], [8.018, 6.216, 12.658], [5.166, 0.124, 10.685], [7.911, 5.931, 9.562], [7.746, 10.481, 5.883], [3.649, 1.097, 5.698], [9.071, 6.394, 5.65], [5.249, 4.96, 10.093], [6.585, 10.135, 13.432], [9.815, 1.931, 7.382], [0.899, 1.515, 5.283], [4.107, 9.893, 13.386], [9.45, 4.824, 7.712], [9.256, 0.728, 8.321], [8.181, 7.773, 7.81], [7.981, 8.925, 5.443], [5.201, 1.839, 13.645], [8.696, 0.44, 12.524], [8.751, 1.072, 5.166], [8.184, 10.011, 13.787], [7.101, 8.431, 10.345], [1.048, 3.165, 9.654], [4.969, 0.06, 20.323], [6.746, 8.35, 23.571], [6.847, 9.773, 19.804], [8.496, 5.766, 22.472], [4.993, 0.514, 22.47], [3.09, 4.076, 19.854], [4.994, 5.763, 22.474], [4.561, 7.247, 11.304], [6.982, 4.017, 19.907], [8.748, 3.216, 19.713], [9.371, 9.501, 16.735], [1.256, 3.324, 19.613], [1.492, 9.645, 23.941], [-0.229, 6.42, 18.587], [-0.251, 4.357, 21.993], [1.522, 0.524, 20.318], [-0.255, 8.353, 23.572], [1.494, 5.764, 22.477], [-0.259, 9.606, 21.988], [8.789, 8.885, 18.916], [6.27, -0.279, 17.962], [3.242, 9.602, 21.986], [-0.255, 3.1, 23.574], [6.745, 1.627, 22.182], [1.492, 1.951, 23.998], [6.945, 5.291, 14.874], [10.18, 4.504, 19.608], [3.648, 8.056, 18.888], [1.239, 8.708, 19.408], [8.496, 7.202, 23.999], [8.792, 7.483, 16.734], [4.994, 9.643, 23.943], [5.756, 4.922, 16.369], [-0.255, 6.883, 22.182], [9.937, 6.217, 14.452], [8.434, 5.702, 20.324], [8.492, 9.643, 23.947], [3.094, -0.658, 19.773], [8.496, 0.515, 22.472], [3.245, 8.35, 23.57], [1.794, 6.908, 18.728], [1.494, 7.204, 24.0], [3.618, 2.612, 18.656], [6.456, 7.836, 19.438], [6.746, 9.6, 21.986], [3.244, 6.876, 22.185], [5.018, 5.157, 20.355], [4.033, 4.795, 15.372], [3.565, 0.024, 17.944], [5.116, 1.533, 17.849], [-0.256, 1.634, 22.179], [2.228, 9.894, 14.735], [6.223, 2.381, 19.203], [6.745, 6.877, 22.183], [8.491, 4.392, 23.944], [10.158, 5.985, 16.444], [8.444, 0.378, 20.418], [6.718, 5.258, 18.208], [4.994, 1.951, 23.996], [3.24, 4.35, 21.99], [-0.271, -0.402, 19.818], [5.39, 2.914, 16.42], [6.742, 4.351, 21.988], [3.243, 1.628, 22.183], [4.992, 4.392, 23.946], [3.243, 3.099, 23.574], [8.496, 1.951, 24.0], [1.492, 0.516, 22.468], [1.536, 6.585, 16.67], [4.995, 7.202, 23.997], [6.744, 3.098, 23.572], [1.494, 4.394, 23.953], [4.73, 9.036, 17.017], [1.456, 9.149, 13.079], [6.316, 2.347, 11.436], [5.045, 6.858, 16.786], [3.128, 6.567, 15.406], [1.245, 2.104, 17.355], [3.278, 5.438, 18.403], [5.401, 8.811, 12.103], [8.203, 6.993, 18.745], [5.207, 0.124, 15.735], [0.583, 9.508, 15.833], [3.808, 2.828, 14.76], [8.442, 0.032, 15.274], [1.576, 5.732, 20.35], [3.295, 8.564, 15.68], [8.751, 8.52, 13.678], [5.019, 6.53, 18.882], [2.636, 1.269, 15.243], [10.113, 4.246, 17.349]]}, "run_times": ["melt and quench of 2 cells with the learned potential PET-MAD, 64 runs (163 atoms): 2,089 to 5,390 s each on 4 vCPUs (AMD EPYC, Intel Xeon).", "r²SCAN relaxation, 128 runs (163 atoms): 116 to 1,160 s each on 16 vCPUs (AMD EPYC, Intel Xeon).", "HSE06 single point, 4 runs (163 atoms): 442 to 1,558 s each on 16 vCPUs (AMD EPYC, Intel Xeon)."]}